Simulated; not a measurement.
{"formula": "Mg4P6N12Se", "space_group": "I-43m", "property": "electronic permittivity and Born charges", "method": {"name": "HSE06 perturbation theory, with the ions held, on the structure from r²SCAN", "program": "dft", "known_error": "In our tests of HSE06 on 19 crystals without moments, the electronic permittivity was typically 2% from the measured one, and at worst 35% too low."}, "notes": ["The indices and the reflectance, at normal incidence, hold well below the gap and above the vibrations, and the polarisability is by Clausius and Mossotti's relation.", "Tensors have x along a and y in the plane of a and b, and a Born tensor is that of the atom at its site's listed position, with a row for each direction of the field.", "The structure's stability wasn't tested in HSE06.", "The remaining notes are on the crystal's structure and ground state.", "The gap in r²SCAN is typically 20 to 30% too narrow, by our tests."], "structure": {"cell": {"a": 8.331}, "sites": [["Mg", "8c", 0.177, 0.177, 0.177], ["P", "12d", 0.25, 0.5, 0], ["N", "24g", 0.1436, 0.1436, 0.4202], ["Se", "2a", 0, 0, 0]], "relaxed_in": "r²SCAN", "starting_structure": "a guess, made by putting other elements into another crystal's structure, and relaxing or resizing it with learned potentials"}, "values": {"electronic_permittivity": 3.68, "refractive_index": 1.92, "principal_refractive_indices": [1.918, 1.918, 1.918], "birefringence": 0.0, "reflectance_below_the_gap": 0.099, "electronic_polarisability_Å3_per_formula_unit": 32.5, "electronic_permittivity_tensor": [[3.68, 0, 0], [0, 3.68, 0], [0, 0, 3.68]], "born_charges_e": [{"site": "Mg", "mean": 2.01, "tensor": [[2.01, 0.06, 0.06], [0.06, 2.01, 0.06], [0.06, 0.06, 2.01]]}, {"site": "P", "mean": 3.9, "tensor": [[4.28, 0, 0], [0, 3.71, 0.49], [0, -0.49, 3.71]]}, {"site": "N", "mean": -2.49, "tensor": [[-2.72, 1.06, 0.17], [1.06, -2.72, 0.17], [0, 0, -2.05]]}, {"site": "Se", "mean": -1.51}]}, "ground_state": {"method": "r²SCAN", "program": "dft", "energy_above_hull_meV_per_atom": 0, "magnetic_order": "none"}, "run_times": {"this_property": ["HSE06 single point (23 atoms, 2×2×2 k-mesh): 8 s on 16 vCPUs (AMD EPYC).", "HSE06 DFPT permittivity and Born charges with their ground state (23 atoms, 2×2×2 k-mesh, further k-points of its own for the field's response): 35 s on 16 vCPUs (AMD EPYC).", "Together these used 11 vCPU-minutes."]}}